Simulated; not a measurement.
{"formula": "C5H6O6U", "space_group": "P2_1/c", "property": "phonon spectrum", "method": {"name": "harmonic phonons by finite displacements in r²SCAN+rVV10", "program": "The DFT code for the forces and phonopy 4.13 for the interpolation, with our own scripts for the force constants and sums", "known_error": "In our tests of r²SCAN on insulators without moments, the highest optical frequency at Γ, without any longitudinal shift, was typically 1.3% from the measured one (91 crystals) and the entropy at 298 K 1.2% (62), with nine in ten within about 6 and 4%, but one soft polar mode was 30% too low."}, "notes": ["The force constants are from frozen waves at 8 distinct wavevectors, on a superlattice that is at least 11 Å across.", "The LO–TO splitting is from Born charges and ε∞ found by perturbation theory with r²SCAN.", "The sums over the modes are given whether or not the crystal survives to each temperature, and leave out anharmonicity and thermal expansion.", "An instability between the calculated wavevectors could be missed, as could a weak one to a uniform strain.", "The Debye temperature is that of a Debye spectrum with the same mean frequency, and can lie far from the usual one, which rests on the sound waves.", "The dispersion's lines are in the reciprocal axes of the conventional cell, and run from Γ up to the wave that doubles the primitive cell. A point with * is interpolated, which is least sure for the lowest branches, and can make a real mode imaginary. At ζ = 0 the longitudinal modes have their shift for that direction. Only the lowest and the highest modes are listed, and … stands for the rest.", "Wavevectors q are in the reciprocal axes of the conventional cell.", "The vibrations are calculated without spin–orbit coupling, which can shift them with such heavy atoms.", "The remaining notes are on the crystal's structure and ground state.", "Where empty 5f levels set the gap, that in r²SCAN+rVV10 can be far narrower than a hybrid functional's, and we haven't tested it against measurement.", "With spin–orbit coupling a gap in r²SCAN+rVV10 is usually too narrow, so it needn't be nearer the real one than the gap without."], "caution": "Some of these results are doubtful; see the notes after them.", "structure": {"cell": {"a": 5.912, "b": 9.172, "c": 13.87, "beta": 88.69}, "sites": [["U", "4e", 0.0822, 0.219, 0.0047], ["H", "4e", 0.1413, 0.6312, 0.7588], ["H", "4e", 0.2522, 0.1052, 0.7459], ["H", "4e", 0.2813, 0.5839, 0.2717], ["H", "4e", 0.3656, 0.0899, 0.3294], ["H", "4e", 0.3872, 0.6742, 0.6948], ["H", "4e", 0.42, 0.5869, 0.8721], ["C", "4e", 0.1834, 0.5315, 0.128], ["C", "4e", 0.2315, 0.0191, 0.1517], ["C", "4e", 0.298, 0.5832, 0.7296], ["C", "4e", 0.3128, 0.4996, 0.2175], ["C", "4e", 0.4354, 0.5162, 0.8093], ["O", "4e", 0.0671, 0.6464, 0.1225], ["O", "4e", 0.1128, 0.5293, 0.5813], ["O", "4e", 0.1678, 0.7404, 0.4241], ["O", "4e", 0.1992, 0.0591, 0.5591], ["O", "4e", 0.281, 0.1518, 0.1518], ["O", "4e", 0.3331, 0.1898, 0.9345]], "relaxed_in": "r²SCAN+rVV10", "starting_structure": "a measured one from the Crystallography Open Database"}, "values": {"has_imaginary_modes": null, "highest_frequency_cm-1": 3134, "optical_frequencies_at_gamma_cm-1": [33, 35, 41, 44, 56, 57, 62, 63, 65, 71, 73, 79, 82, 89, 91, 95, 104, 106, 108, 118, 121, 122, 125, 128, 132, 143, 143, 146, 151, 151, 156, 159, 165, 172, 174, 176, 179, 179, 187, 188, 193, 197, 198, 201, 203, 205, 207, 211, 213, 221, 222, 223, 226, 234, 236, 238, 240, 244, 244, 248, 249, 258, 259, 273, 274, 297, 298, 301, 301, 322, 333, 334, 338, 366, 370, 377, 377, 496, 497, 501, 504, 535, 538, 539, 540, 563, 566, 567, 569, 648, 648, 648, 650, 672, 674, 676, 676, 734, 735, 736, 738, 811, 812, 816, 817, 856, 857, 861, 863, 882, 882, 883, 883, 924, 924, 927, 927, 932, 936, 937, 947, 974, 976, 976, 977, 1022, 1022, 1022, 1022, 1052, 1052, 1053, 1053, 1098, 1099, 1101, 1101, 1174, 1174, 1176, 1176, 1230, 1230, 1231, 1231, 1286, 1286, 1286, 1286, 1289, 1290, 1292, 1297, 1333, 1338, 1339, 1339, 1379, 1379, 1380, 1380, 1405, 1406, 1406, 1407, 1421, 1423, 1427, 1429, 1430, 1446, 1446, 1450, 1462, 1463, 1464, 1465, 1479, 1479, 1481, 1483, 1503, 1505, 1533, 1533, 1562, 1569, 1585, 1593, 3020, 3020, 3020, 3020, 3040, 3040, 3040, 3040, 3066, 3066, 3067, 3068, 3080, 3080, 3081, 3081, 3098, 3098, 3098, 3098, 3134, 3134, 3134, 3134], "frequencies_at_zone_boundary_cm-1": {"q = (1/2, 0, 0)": [17, 28, 29, 33, 42, 45, 47, 51, 60, 62, 64, 67, 67, 74, 86, 88, 89, 91, 101, 108, 116, 117, 120, 127, 128, 136, 137, 138, 144, 144, 148, 148, 149, 155, 159, 160, 170, 175, 176, 178, 184, 188, 189, 190, 194, 195, 202, 203, 204, 207, 209, 213, 218, 220, 220, 225, 234, 240, 240, 241, 246, 248, 249, 249, 258, 260, 270, 274, 293, 293, 299, 301, 318, 326, 328, 334, 364, 364, 373, 375, 496, 497, 500, 506, 536, 538, 540, 541, 564, 565, 566, 567, 648, 648, 649, 650, 671, 673, 674, 676, 736, 737, 739, 739, 812, 812, 816, 817, 850, 852, 864, 874, 878, 878, 879, 879, 923, 926, 926, 926, 941, 943, 951, 959, 974, 976, 976, 977, 1023, 1023, 1023, 1024, 1055, 1055, 1055, 1055, 1100, 1100, 1102, 1103, 1173, 1173, 1174, 1176, 1230, 1230, 1231, 1232, 1278, 1280, 1283, 1284, 1294, 1295, 1295, 1298, 1334, 1337, 1340, 1345, 1379, 1379, 1381, 1381, 1406, 1406, 1407, 1408, 1423, 1424, 1424, 1425, 1427, 1436, 1442, 1454, 1462, 1462, 1464, 1464, 1479, 1480, 1480, 1481, 1506, 1506, 1538, 1539, 1564, 1566, 1577, 1585, 3020, 3020, 3020, 3020, 3040, 3040, 3040, 3040, 3066, 3066, 3067, 3067, 3080, 3080, 3081, 3082, 3098, 3098, 3098, 3098, 3134, 3134, 3134, 3134], "q = (0, 1/2, 0)": [21, 21, 26, 26, 42, 42, 46, 46, 58, 58, 71, 71, 72, 72, 78, 78, 92, 92, 97, 97, 109, 109, 112, 112, 125, 125, 128, 128, 143, 143, 146, 146, 162, 162, 165, 165, 174, 174, 184, 184, 186, 186, 191, 191, 198, 198, 199, 199, 206, 206, 211, 211, 220, 220, 231, 231, 237, 237, 242, 242, 248, 248, 252, 252, 264, 264, 273, 273, 296, 296, 305, 305, 328, 328, 334, 334, 367, 367, 376, 376, 496, 496, 509, 509, 536, 536, 539, 539, 564, 564, 568, 568, 648, 648, 651, 651, 673, 673, 679, 679, 735, 735, 738, 738, 814, 814, 814, 814, 858, 858, 860, 860, 882, 882, 883, 883, 926, 926, 928, 928, 934, 934, 941, 941, 976, 976, 977, 977, 1022, 1022, 1023, 1023, 1052, 1052, 1053, 1053, 1100, 1100, 1101, 1101, 1175, 1175, 1175, 1175, 1230, 1230, 1231, 1231, 1286, 1286, 1286, 1286, 1290, 1290, 1294, 1294, 1336, 1336, 1339, 1339, 1379, 1379, 1380, 1380, 1406, 1406, 1407, 1407, 1425, 1425, 1432, 1432, 1439, 1439, 1442, 1442, 1459, 1459, 1464, 1464, 1479, 1479, 1482, 1482, 1505, 1505, 1565, 1565, 1573, 1573, 1598, 1598, 3020, 3020, 3020, 3020, 3040, 3040, 3040, 3040, 3067, 3067, 3067, 3067, 3080, 3080, 3080, 3080, 3098, 3098, 3098, 3098, 3134, 3134, 3134, 3134], "q = (0, 0, 1/2)": [22, 22, 24, 24, 42, 42, 44, 44, 59, 59, 70, 70, 71, 71, 76, 76, 90, 90, 102, 102, 106, 106, 115, 115, 123, 123, 135, 135, 143, 143, 149, 149, 153, 153, 162, 162, 169, 169, 178, 178, 187, 187, 189, 189, 195, 195, 204, 204, 205, 205, 213, 213, 219, 219, 228, 228, 234, 234, 240, 240, 245, 245, 249, 249, 264, 264, 273, 273, 299, 299, 302, 302, 329, 329, 336, 336, 370, 370, 375, 375, 496, 496, 503, 503, 537, 537, 540, 540, 566, 566, 568, 568, 648, 648, 651, 651, 672, 672, 677, 677, 735, 735, 738, 738, 811, 811, 816, 816, 857, 857, 862, 862, 882, 882, 883, 883, 925, 925, 926, 926, 935, 935, 948, 948, 975, 975, 977, 977, 1022, 1022, 1023, 1023, 1052, 1052, 1053, 1053, 1099, 1099, 1101, 1101, 1174, 1174, 1176, 1176, 1230, 1230, 1231, 1231, 1286, 1286, 1286, 1286, 1290, 1290, 1297, 1297, 1337, 1337, 1340, 1340, 1379, 1379, 1380, 1380, 1406, 1406, 1407, 1407, 1422, 1422, 1429, 1429, 1446, 1446, 1450, 1450, 1462, 1462, 1467, 1467, 1479, 1479, 1483, 1483, 1504, 1504, 1533, 1533, 1565, 1565, 1590, 1590, 3020, 3020, 3020, 3020, 3039, 3039, 3040, 3040, 3066, 3066, 3068, 3068, 3080, 3080, 3081, 3081, 3098, 3098, 3098, 3098, 3134, 3134, 3134, 3134], "q = (0, 1/2, 1/2)": [23, 23, 24, 24, 42, 42, 49, 49, 54, 54, 69, 69, 70, 70, 83, 83, 92, 92, 100, 100, 106, 106, 114, 114, 123, 123, 131, 131, 143, 143, 146, 146, 161, 161, 165, 165, 172, 172, 181, 181, 190, 190, 193, 193, 195, 195, 202, 202, 205, 205, 211, 211, 220, 220, 233, 233, 236, 236, 240, 240, 250, 250, 254, 254, 265, 265, 269, 269, 297, 297, 303, 303, 331, 331, 333, 333, 370, 370, 374, 374, 496, 496, 508, 508, 536, 536, 539, 539, 565, 565, 567, 567, 649, 649, 651, 651, 672, 672, 679, 679, 735, 735, 738, 738, 814, 814, 814, 814, 859, 859, 860, 860, 883, 883, 883, 883, 925, 925, 927, 927, 937, 937, 940, 940, 976, 976, 977, 977, 1022, 1022, 1023, 1023, 1052, 1052, 1053, 1053, 1100, 1100, 1100, 1100, 1174, 1174, 1176, 1176, 1230, 1230, 1231, 1231, 1286, 1286, 1286, 1286, 1290, 1290, 1294, 1294, 1336, 1336, 1339, 1339, 1379, 1379, 1380, 1380, 1406, 1406, 1407, 1407, 1428, 1428, 1428, 1428, 1440, 1440, 1441, 1441, 1459, 1459, 1464, 1464, 1479, 1479, 1482, 1482, 1505, 1505, 1563, 1563, 1581, 1581, 1588, 1588, 3020, 3020, 3020, 3020, 3040, 3040, 3040, 3040, 3067, 3067, 3067, 3067, 3080, 3080, 3080, 3080, 3098, 3098, 3098, 3098, 3134, 3134, 3134, 3134], "q = (1/2, 1/2, 1/2)": [27, 27, 36, 36, 48, 48, 54, 54, 56, 56, 64, 64, 72, 72, 83, 83, 96, 96, 99, 99, 122, 122, 123, 123, 132, 132, 138, 138, 141, 141, 146, 146, 156, 156, 162, 162, 178, 178, 179, 179, 187, 187, 189, 189, 194, 194, 204, 204, 205, 205, 212, 212, 213, 213, 223, 223, 241, 241, 241, 241, 251, 251, 253, 253, 260, 260, 264, 264, 291, 291, 301, 301, 325, 325, 327, 327, 367, 367, 371, 371, 496, 496, 505, 505, 536, 536, 541, 541, 565, 565, 566, 566, 650, 650, 650, 650, 672, 672, 676, 676, 736, 736, 739, 739, 814, 814, 815, 815, 858, 858, 858, 858, 878, 878, 879, 879, 925, 925, 927, 927, 946, 946, 951, 951, 975, 975, 976, 976, 1023, 1023, 1024, 1024, 1055, 1055, 1055, 1055, 1101, 1101, 1101, 1101, 1174, 1174, 1175, 1175, 1230, 1230, 1231, 1231, 1279, 1279, 1283, 1283, 1295, 1295, 1295, 1295, 1337, 1337, 1341, 1341, 1380, 1380, 1380, 1380, 1406, 1406, 1409, 1409, 1425, 1425, 1426, 1426, 1438, 1438, 1440, 1440, 1461, 1461, 1462, 1462, 1479, 1479, 1481, 1481, 1507, 1507, 1562, 1562, 1566, 1566, 1573, 1573, 3020, 3020, 3020, 3020, 3040, 3040, 3040, 3040, 3066, 3066, 3066, 3066, 3081, 3081, 3081, 3081, 3098, 3098, 3098, 3098, 3134, 3134, 3134, 3134], "q = (1/2, 0, 1/2)": [27, 27, 35, 35, 43, 43, 49, 49, 57, 57, 65, 65, 72, 72, 83, 83, 95, 95, 104, 104, 117, 117, 124, 124, 131, 131, 140, 140, 144, 144, 146, 146, 151, 151, 160, 160, 170, 170, 180, 180, 186, 186, 190, 190, 195, 195, 201, 201, 205, 205, 210, 210, 218, 218, 224, 224, 238, 238, 240, 240, 245, 245, 252, 252, 260, 260, 269, 269, 292, 292, 300, 300, 322, 322, 331, 331, 367, 367, 371, 371, 496, 496, 503, 503, 536, 536, 541, 541, 565, 565, 566, 566, 648, 648, 650, 650, 672, 672, 676, 676, 736, 736, 739, 739, 812, 812, 817, 817, 851, 851, 869, 869, 878, 878, 879, 879, 925, 925, 926, 926, 942, 942, 956, 956, 975, 975, 976, 976, 1022, 1022, 1024, 1024, 1055, 1055, 1055, 1055, 1100, 1100, 1103, 1103, 1173, 1173, 1175, 1175, 1230, 1230, 1231, 1231, 1279, 1279, 1284, 1284, 1295, 1295, 1297, 1297, 1335, 1335, 1344, 1344, 1379, 1379, 1381, 1381, 1406, 1406, 1408, 1408, 1423, 1423, 1425, 1425, 1429, 1429, 1450, 1450, 1462, 1462, 1464, 1464, 1479, 1479, 1481, 1481, 1506, 1506, 1538, 1538, 1565, 1565, 1581, 1581, 3020, 3020, 3020, 3020, 3040, 3040, 3040, 3040, 3066, 3066, 3067, 3067, 3080, 3080, 3081, 3081, 3098, 3098, 3098, 3098, 3134, 3134, 3134, 3134], "q = (1/2, 1/2, 0)": [29, 29, 32, 32, 42, 42, 50, 50, 61, 61, 64, 64, 79, 79, 83, 83, 91, 91, 101, 101, 122, 122, 124, 124, 132, 132, 136, 136, 142, 142, 147, 147, 156, 156, 162, 162, 177, 177, 184, 184, 187, 187, 189, 189, 194, 194, 200, 200, 205, 205, 213, 213, 215, 215, 224, 224, 235, 235, 242, 242, 252, 252, 256, 256, 261, 261, 262, 262, 291, 291, 300, 300, 323, 323, 329, 329, 364, 364, 373, 373, 496, 496, 505, 505, 537, 537, 540, 540, 564, 564, 567, 567, 649, 649, 650, 650, 672, 672, 675, 675, 736, 736, 739, 739, 814, 814, 815, 815, 857, 857, 859, 859, 878, 878, 879, 879, 926, 926, 926, 926, 945, 945, 951, 951, 974, 974, 977, 977, 1023, 1023, 1024, 1024, 1055, 1055, 1055, 1055, 1101, 1101, 1102, 1102, 1173, 1173, 1175, 1175, 1230, 1230, 1232, 1232, 1279, 1279, 1283, 1283, 1294, 1294, 1296, 1296, 1337, 1337, 1341, 1341, 1380, 1380, 1380, 1380, 1406, 1406, 1409, 1409, 1424, 1424, 1429, 1429, 1435, 1435, 1441, 1441, 1460, 1460, 1464, 1464, 1479, 1479, 1481, 1481, 1507, 1507, 1562, 1562, 1566, 1566, 1573, 1573, 3020, 3020, 3020, 3020, 3040, 3040, 3040, 3040, 3066, 3066, 3066, 3066, 3081, 3081, 3081, 3081, 3098, 3098, 3098, 3098, 3134, 3134, 3134, 3134]}, "dispersion_cm-1": {"(ζ, 0, 0)": {"ζ = 0": [0, 0, 0, 33, 35, 41, 44, 56, 57, 62, 63, 65, 71, 73, 79, 82, 89, "…", 3098, 3098, 3098, 3098, 3134, 3134, 3134, 3134], "ζ = 1/4*": [17, 22, 33, 37, 41, 44, 46, 49, 58, 60, 64, 65, 70, 73, 80, "…", 3098, 3098, 3098, 3098, 3134, 3134, 3134, 3134], "ζ = 1/2": [17, 28, 29, 33, 42, 45, 47, 51, 60, 62, 64, 67, 67, 74, 86, "…", 3082, 3098, 3098, 3098, 3098, 3134, 3134, 3134, 3134]}, "(0, ζ, 0)": {"ζ = 0": [0, 0, 0, 33, 35, 41, 44, 56, 57, 62, 63, 65, 71, 73, 79, 82, 89, "…", 3098, 3098, 3098, 3134, 3134, 3134, 3134], "ζ = 1/4*": [11, 20, 22, 30, 32, 42, 43, 55, 56, 60, 67, 69, 72, 74, 77, "…", 3098, 3098, 3098, 3098, 3134, 3134, 3134, 3134], "ζ = 1/2": [21, 21, 26, 26, 42, 42, 46, 46, 58, 58, 71, 71, 72, 72, 78, 78, 92, 92, 97, 97, 109, 109, 112, 112, 125, 125, 128, 128, 143, 143, "…", 3080, 3080, 3098, 3098, 3098, 3098, 3134, 3134, 3134, 3134]}, "(0, 0, ζ)": {"ζ = 0": [0, 0, 0, 33, 35, 41, 44, 56, 57, 62, 63, 65, 71, 73, 79, 82, 89, "…", 3098, 3098, 3098, 3098, 3134, 3134, 3134, 3134], "ζ = 1/4*": [12, 12, 24, 30, 32, 42, 44, 53, 58, 60, 65, 66, 73, 73, 76, "…", 3098, 3098, 3098, 3098, 3134, 3134, 3134, 3134], "ζ = 1/2": [22, 22, 24, 24, 42, 42, 44, 44, 59, 59, 70, 70, 71, 71, 76, 76, 90, 90, 102, 102, 106, 106, 115, 115, 123, 123, 135, 135, 143, 143, "…", 3081, 3081, 3098, 3098, 3098, 3098, 3134, 3134, 3134, 3134]}}, "density_of_states": {"bin_width_cm-1": 200, "percent_of_modes": [21, 16, 6, 6, 11, 7, 9, 13, 0, 0, 0, 0, 0, 0, 0, 11]}, "mean_frequency_cm-1": 969, "mean_frequency_by_element_cm-1": {"U": 137, "H": 1684, "C": 881, "O": 465}, "debye_temperature_of_the_mean_frequency_K": 1858, "widest_gap_cm-1": 1415, "branch_groups": [{"branches": 68, "range_cm-1": [0, 277], "kinetic_energy_percent": {"O": 56, "C": 21, "U": 16}}, {"branches": 4, "range_cm-1": [291, 305], "kinetic_energy_percent": {"O": 50, "C": 27, "H": 19}}, {"branches": 4, "range_cm-1": [318, 339], "kinetic_energy_percent": {"O": 62, "C": 22, "H": 11}}, {"branches": 4, "range_cm-1": [364, 378], "kinetic_energy_percent": {"O": 56, "C": 27, "H": 16}}, {"branches": 4, "range_cm-1": [495, 509], "kinetic_energy_percent": {"O": 54, "H": 24, "C": 22}}, {"branches": 4, "range_cm-1": [535, 541], "kinetic_energy_percent": {"C": 36, "O": 32, "H": 32}}, {"branches": 4, "range_cm-1": [563, 569], "kinetic_energy_percent": {"C": 47, "O": 34, "H": 19}}, {"branches": 4, "range_cm-1": [648, 652], "kinetic_energy_percent": {"C": 44, "O": 43, "H": 13}}, {"branches": 4, "range_cm-1": [671, 680], "kinetic_energy_percent": {"O": 40, "C": 33, "H": 27}}, {"branches": 4, "range_cm-1": [734, 739], "kinetic_energy_percent": {"C": 54, "O": 28, "H": 18}}, {"branches": 4, "range_cm-1": [811, 817], "kinetic_energy_percent": {"H": 50, "C": 35, "O": 15}}, {"branches": 8, "range_cm-1": [850, 884], "kinetic_energy_percent": {"O": 52, "C": 30, "H": 19}}, {"branches": 12, "range_cm-1": [923, 978], "kinetic_energy_percent": {"O": 59, "C": 27}}, {"branches": 4, "range_cm-1": [1021, 1024], "kinetic_energy_percent": {"C": 48, "H": 38, "O": 14}}, {"branches": 4, "range_cm-1": [1052, 1055], "kinetic_energy_percent": {"C": 66, "H": 31}}, {"branches": 4, "range_cm-1": [1098, 1103], "kinetic_energy_percent": {"C": 63, "H": 35}}, {"branches": 4, "range_cm-1": [1173, 1176], "kinetic_energy_percent": {"H": 80, "C": 16}}, {"branches": 4, "range_cm-1": [1230, 1232], "kinetic_energy_percent": {"H": 75, "C": 22}}, {"branches": 8, "range_cm-1": [1278, 1301], "kinetic_energy_percent": {"H": 66, "C": 27}}, {"branches": 4, "range_cm-1": [1333, 1345], "kinetic_energy_percent": {"H": 74, "C": 19}}, {"branches": 4, "range_cm-1": [1379, 1381], "kinetic_energy_percent": {"H": 67, "C": 33}}, {"branches": 4, "range_cm-1": [1405, 1410], "kinetic_energy_percent": {"H": 82, "C": 14}}, {"branches": 12, "range_cm-1": [1421, 1470], "kinetic_energy_percent": {"C": 44, "H": 41, "O": 15}}, {"branches": 4, "range_cm-1": [1478, 1483], "kinetic_energy_percent": {"H": 89, "C": 10}}, {"branches": 2, "range_cm-1": [1503, 1507], "kinetic_energy_percent": {"C": 64, "O": 21, "H": 14}}, {"branches": 6, "range_cm-1": [1533, 1605], "kinetic_energy_percent": {"C": 66, "O": 28}}, {"branches": 4, "range_cm-1": [3020, 3020], "kinetic_energy_percent": {"H": 94}}, {"branches": 4, "range_cm-1": [3039, 3040], "kinetic_energy_percent": {"H": 94}}, {"branches": 4, "range_cm-1": [3066, 3068], "kinetic_energy_percent": {"H": 93}}, {"branches": 4, "range_cm-1": [3080, 3082], "kinetic_energy_percent": {"H": 92}}, {"branches": 4, "range_cm-1": [3098, 3098], "kinetic_energy_percent": {"H": 91}}, {"branches": 4, "range_cm-1": [3134, 3134], "kinetic_energy_percent": {"H": 91}}], "zero_point_energy_meV_per_atom": 180.2, "vibrational_free_energy_meV_per_atom": {"50 K": 180, "100 K": 178, "200 K": 171, "298 K": 159, "600 K": 101, "1000 K": -17}, "vibrational_entropy_J_per_K_mol_atoms": {"50 K": 1.8, "100 K": 4.6, "200 K": 9.5, "298 K": 13.5, "600 K": 23.3, "1000 K": 32.8}, "isochoric_heat_capacity_J_per_K_mol_atoms": {"50 K": 2.7, "100 K": 5.5, "200 K": 8.8, "298 K": 11.3, "600 K": 16.8, "1000 K": 20.4}, "isochoric_specific_heat_at_298_K_J_per_g_K": 0.506, "mean_on_site_force_constant_N_per_m": {"U": 772, "H": 227, "C": 825, "O": 356}, "rms_displacement_along_one_axis_at_298_K_Å": null, "rms_displacement_along_one_axis_at_0_K_Å": null, "rms_displacement_by_axis_at_298_K_Å": null}, "ground_state": {"method": "r²SCAN+rVV10", "program": "dft", "energy_above_hull_meV_per_atom": 128, "magnetic_order": "none"}, "notes_on_the_results": {"notes": ["The optical frequencies at Γ are without the shift of the longitudinal modes, which takes none above the highest.", "The zone's boundary is listed only where a wave doubles the cell. The softest mode there has 67% of its kinetic energy on U and 23% on O.", "A mode at Γ or on the zone's boundary is too soft, beside the calculation's noise, to be sure of its frequency or that it's real, so the displacements are unsettled and may be far off, and the sums at 50 to 200 K are less sure than the rest.", "The remaining notes are on the crystal's structure and ground state.", "Its volume ends 5% smaller than in the measured structure from which it began. The calculation leaves out thermal and zero-point expansion.", "The ground state's band edges weren't searched for again with spin–orbit coupling, so its gap with that may be too wide."]}, "run_times": {"this_property": ["r²SCAN+rVV10 single point, 487 runs: from 24 s (72 atoms, 32 k-points) to 2.8 min (144 atoms, 16 k-points) on 16 vCPUs (Intel Xeon), summing to 12 h.", "r²SCAN DFPT permittivity and Born charges with their ground state (72 atoms, 24 k-points, 64-point k-mesh for the field's response in a reduced basis): 9.5 min on 16 vCPUs (Intel Xeon).", "phonopy, phonon spectrum and thermal properties from given force constants (72 atoms): 27 s on 4 vCPUs (AMD EPYC).", "phonopy, phonon density of states from given force constants (72 atoms): 6 s on 4 vCPUs (AMD EPYC).", "phonopy, phonon dispersion from given force constants (72 atoms): 3 s on 4 vCPUs (AMD EPYC).", "Together these used 191 vCPU-hours."]}}